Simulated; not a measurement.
{"material": "amorphous W₅₀Nb₃₂Ni₁₈", "nominal_atomic_percent": {"Nb": 32.0, "Ni": 18.0, "W": 50.0}, "how_its_cells_were_made": "The learned potential PET-MAD-S 1.6 cooled 6 melts of about 100 atoms (starting temperature 2500 to 2900 K) at 20 to 23 K/ps, with its pressure corrected to DFT's, to 45% of their starting temperature, and then to 300 K in a few ps. VASP, in r²SCAN at one k-point, without spin, then relaxed each glass's atoms and volume at 0 K. So fast a quench leaves more disorder than a real glass has, and the composition may really crystallise or unmix.", "cell": "Number 1 of 6. One cell's values scatter about the glass's.", "atoms_in_the_cell": {"Nb": 32, "Ni": 18, "W": 50}, "structure": {"method": "A learned potential's quench, relaxed in r²SCAN by VASP.", "cubic_cell_side_angstrom": 11.702, "positions_angstrom": {"Nb": [[11.04, 2.32, 10.53], [4.35, 0.58, 2.94], [7.54, 5.21, 2.77], [11.3, 2.75, 2.03], [4.59, 6.04, 6.31], [3.59, 3.27, 4.94], [9.19, 4.44, 5.66], [6.88, 5.38, 8.26], [0.79, 4.89, 9.33], [10.44, 0.35, 3.46], [9.75, 5.56, 9.98], [9.2, 0.87, 0.87], [2.73, 0.93, 7.53], [6.46, 10.12, 9.55], [9.09, 6.9, 0.65], [10.8, 9.72, 0.98], [2.57, 4.84, 11.5], [10.75, 2.13, 5.94], [5.71, 11.58, 0.34], [6.64, 8.45, 7.0], [6.83, 2.51, 0.83], [10.79, 6.78, 4.72], [7.84, 10.35, 4.65], [9.87, 8.63, 10.02], [1.78, 1.49, 3.0], [0.38, 7.15, 11.62], [7.36, 11.59, 7.5], [5.47, 1.21, 5.79], [2.75, 2.47, 9.73], [1.98, 4.02, 6.95], [7.88, 9.66, 0.24], [2.03, 9.74, 7.87]], "Ni": [[3.89, 8.6, 6.25], [1.49, 2.52, 0.42], [0.48, 9.51, 10.04], [9.0, 8.48, 5.7], [11.56, 4.61, 0.05], [6.17, 7.99, 4.24], [0.39, 2.15, 8.24], [10.05, 5.0, 3.0], [0.16, 0.33, 0.9], [0.09, 7.31, 8.94], [8.76, 10.45, 2.38], [7.63, 0.53, 10.42], [9.46, 1.22, 8.26], [1.45, 1.81, 5.51], [8.79, 9.44, 8.02], [6.3, 9.8, 2.37], [10.64, 7.35, 2.31], [3.89, 9.88, 2.12]], "W": [[11.42, 11.37, 8.18], [6.23, 7.35, 1.41], [0.68, 5.51, 2.21], [8.76, 2.74, 3.24], [2.22, 5.99, 4.5], [2.88, 4.03, 2.5], [7.28, 7.58, 10.05], [2.83, 0.18, 0.59], [2.49, 7.67, 10.13], [7.28, 5.22, 11.4], [8.24, 2.93, 10.15], [4.56, 8.04, 8.67], [10.68, 9.39, 3.97], [9.19, 6.86, 7.62], [3.78, 8.14, 3.77], [4.94, 6.43, 10.77], [5.35, 1.15, 9.13], [3.21, 6.97, 1.48], [7.22, 2.68, 7.82], [5.39, 3.67, 10.21], [7.57, 6.4, 5.41], [1.38, 10.63, 2.97], [11.48, 5.61, 6.96], [4.9, 5.67, 3.66], [8.33, 8.08, 2.99], [9.76, 11.07, 6.25], [1.21, 0.25, 10.23], [11.16, 8.75, 6.95], [0.54, 11.19, 5.63], [0.48, 4.03, 4.39], [1.91, 9.46, 0.43], [1.51, 8.61, 5.28], [8.18, 1.52, 5.46], [5.35, 10.28, 4.77], [5.09, 4.78, 1.16], [4.07, 2.38, 0.62], [6.45, 3.96, 5.54], [7.13, 0.62, 2.96], [4.73, 10.64, 7.41], [4.59, 3.25, 7.5], [9.89, 3.72, 8.16], [4.8, 9.05, 11.62], [3.58, 5.26, 8.86], [5.67, 2.96, 3.21], [3.61, 10.79, 9.89], [3.03, 11.01, 5.23], [9.28, 3.84, 0.72], [1.17, 8.09, 2.68], [10.01, 11.4, 10.38], [2.13, 6.91, 7.35]]}}, "density": {"method": "The volume that VASP's r²SCAN gave after the learned potential's quench.", "known_error": "Against 31 measured amorphous metals it was 3% high on average, and its root-mean-square error in a change was 9%.", "g_per_cm3": 13.7}, "resistivity": {"method": "Calculated by the Kubo–Greenwood formula, in r²SCAN without spin, by our plane-wave PAW DFT code, at 500 eV on a shifted 3×3×3 mesh. The formula's delta function is broadened to a half-width of 0.1 eV at 1/e of its height. The conductivity is averaged over the axes. The structure is VASP's relaxed one, with no thermal motion, so the temperature enters only by the Fermi function. Spin–orbit coupling, localisation beyond the cell, and a real sample's impurities, voids and surfaces are left out.", "known_error": "It narrowly missed our bar on 93 measured amorphous metals with under 40% of Mn, Fe and Co. It was about 10% low on average, and the root-mean-square error of the logarithm was 26% (32% among films), against 53% for one constant. By a split made afterwards, the 71 that are based on transition metals give 21% against 28%, with 83% of clearly different pairs in the right order, where our bar is 85%. All ten that measure over 300 µΩ cm came out at 0.4 to 0.7 of that. Only one of the 93 held nitrogen, and none was a boride or phosphide of an early transition metal.", "at_300_k_microohm_cm": 138.0, "at_other_broadenings_microohm_cm": {"0.05 eV": 145.0, "0.2 eV": 136.0, "0.4 eV": 132.0}, "notes_on_the_results": {"cautions": ["Among the checked alloys that were calculated at 100 to 200 µΩ cm, one constant did as well as this method (22%), so a small difference from another such alloy may not be real."]}}, "density_of_states": {"method": "Our sums over the same levels, in r²SCAN without spin, by our plane-wave PAW DFT code, each broadened by exp(−x²/s²) with s = 0.15 eV, and counting both spins.", "known_error": "It wasn't checked against measurements. A measured Sommerfeld coefficient is larger than the bare one, by the electrons' coupling to vibrations and spins.", "at_the_fermi_level_per_ev_and_atom": 0.8}, "run_times": ["r²SCAN ground state and Kubo–Greenwood sums in our DFT code (100 atoms): 367 s on 16 vCPUs (AMD EPYC)."]}